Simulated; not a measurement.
{"subject": "A step of wet etching: the Ge–Ge bond of Ge(OH)₂–Ge on an edge of a ten-atom cage cut from germanium and capped with H, as on a (100) face, attacked in water by peracetic acid, as an oxidant, with 3 further water molecules", "context": "The cluster is a free molecule that stands for one site of germanium, with no lattice to hold it. The etchant is met in mixtures of HF, H₂O₂ and acetic acid. Clusters and etchants are crossed systematically, so this needn't be a workable etch, and one step's rate isn't a film's etch rate.", "cluster_smiles": "[OH][Ge:1]1([OH])[GeH]2[GeH2][GeH]3[GeH2][GeH]([GeH2]2)[GeH2][GeH:2]1[GeH2]3", "etchant_smiles": "[OH:3][O:4]C(C)=O", "numbered_atoms": "1 is the centre, 2 leaves it, and 3 or an atom like it attacks, and parts from 4. Protons on N, O, S and halogens are free to move, so the names are of the starting forms.", "total_charge": 0, "method": {"search": "A learned potential (OrbMol-v2), with a correction for the solvent that we fitted to DFT, searched at random for the complexes, intermediates and saddles, with protons passing directly or by way of the other molecules. It kept only paths on which the named etchant breaks the named bond, though a water may bind the centre too, and which leave the cluster's other bonds whole. So an attack by another of the molecules, on another bond or on a capping group may be faster. Most of that search ran on a quicker network that we taught to copy the potential, which then refined the lowest. All structures are closed shells, so no path by way of radicals, or of the solid's own electrons and holes, was searched.", "structures_and_vibrations": "B3LYP-D4 in PySCF, in a C-PCM continuum of water with SMD's radii (but at least 2 Å for metals), then converged the lowest candidates, followed each saddle downhill to both its ends by relaxations in short steps, and gave the vibrations, by differences of its forces. Its basis is def2-SVP on H to F, and def2-TZVP on heavier atoms without the main groups' f functions, with diffuse functions on N, chalcogens and halogens. Every structure, vibration and energy here is from DFT or beyond. ", "energies": "Final energies are single points by PySCF, in the def2-TZVPD basis with density fitting, in SMD's continuum of water at 25 °C, with SMD18's radii for Br and I and at least 2 Å for each metal. Elements past Kr have def2's scalar-relativistic core potentials, and there is no other relativity, no spin–orbit coupling and no counterpoise correction. The second continuum is C-PCM, with 1.2 times the van der Waals radii (1.32 Å for H, and at least 2.4 Å for metals) and no surface tensions. The values in a vacuum are on the same structures. There most ions with two or more negative charges don't bind their last electrons, which only the basis holds in.", "charges_and_bond_orders": "Charges, Wiberg's bond orders (both in intrinsic atomic orbitals) and frontier levels are ωB97M-V's in SMD. Atoms are numbered by their lines in that point's own structure, and angles are in degrees.", "free_energies": "A free energy adds to each method's energy the zero-point and thermal terms of a rigid rotor and harmonic oscillator, with Grimme's free-rotor entropy for soft modes, at 1 mol/L. Each state is the lowest arrangement that was found for it, with no symmetry number or entropy of conformers, so values are for one bond. Changes of conformer and of hydrogen bonds, the moves of protons away from an intermediate's centre or within the reactants' and products' complexes, and a metal's uptake of water are all taken to be fast.", "barriers_and_rates": "The barrier is the largest rise in free energy along the path, from the separate reactants, their complex, or any intermediate that is reached before that rise's top. B3LYP-D4, with estimated thermal terms, judges which minima off the path are so reached. But where such a minimum seemed deep enough to raise the barrier, and its way in lay within about 30 kJ/mol of that top, ωB97M-V at 25 °C settles it for all methods. Every method's barrier is along the path that is lowest by ωB97M-V, which needn't be its own lowest. Rates are Eyring's, with no tunnelling or recrossing. The continuum is that of pure water at 25 °C at every temperature, which is a rough stand-in for a hot or concentrated bath, and its own entropy is counted in the energy. Bringing molecules together costs a gas's entropy here, so a barrier from the separate reactants probably grows too fast with temperature, by roughly 15 kJ/mol in 100 K, and these rates give no reliable activation energy."}, "known_errors": "These calculations missed their check against measurements, in every method. On 31 measured rates of molecules in water, ωB97M-V's barriers are 13 kJ/mol (17%) off on average, which is over a hundredfold in rate. It orders 49 of 53 clearly different pairs of molecules' rates rightly, but its differences are about as far off as the measured ones are large. Against 19 etch rates of Si, Ge and their compounds, each taken as one site's barrier, it's 27 kJ/mol (30%) off, and orders only 16 of 21 clear pairs rightly, so it doesn't predict selectivities. Its 22 activation energies are 30 kJ/mol (51%) too low on average. No molecule tested an oxidation, fluoride's attack on Si, or any bond of Si or Ge but Si–O, and nothing tested HfO₂, ZrO₂, a low-k film or any III–V compound but AlN. For bonds of Ge, ωB97M-V rightly makes SiGe slower than Si in TMAH, but with a barrier 40 kJ/mol (46%) too high. That of Ge in H₂O₂ is 57 (83%) too high, which wrongly makes it slower than Si there, though it really etches far faster. In our oxidations by peroxides, ωB97M-V is on average 14 kJ/mol (about 12% of the barrier) above CCSD(T) at 100 highest saddles whose O–O is over 1.7 Å, by up to 49, but on average level with it at 292 shorter ones. So a barrier with a long O–O is probably too high, and its choice between two mechanisms with unlike O–O lengths is unreliable. The products' complex is the lowest oxidised form that was found, which may lie further steps beyond the last saddle. In our own tests, three new searches in place of the one, with an earlier and less thorough way of following them up, moved 102 barriers by 4 kJ/mol (6%) on average, 13 of them by over 10, and by at most 26. Converging and vibrating the structures again in a triple-zeta basis on every atom moved 21 smaller cases' barriers by 1.2 kJ/mol (1.4%) on average, and by at most 4. The forces leave out the grid's response. Adding it, on a finer grid, moved 34 structures' free energies by 0.3 kJ/mol on average (0.4% of a typical barrier), and by at most 3.", "separate_reactants": {"about": "The zero of every level is the cluster alone at 1 mol/L, and the etchant together with its waters at 1 mol/L, each in the continuum.", "cluster": {"centre": "Ge2", "centre's_charge": 0.94, "centre's_neighbours": [{"atoms": "Ge2–Ge11", "group": "GeH(Ge)(Ge), which leaves", "length_ang": 2.446, "bond_order": 0.92, "charge": -0.0}, {"atoms": "Ge2–O1", "group": "OH", "length_ang": 1.838, "bond_order": 0.74, "charge": -0.89, "hydrogen_bonds_accepted": 0, "angle_from_the_leaving_atom": 111}, {"atoms": "Ge2–O3", "group": "OH", "length_ang": 1.838, "bond_order": 0.74, "charge": -0.89, "hydrogen_bonds_accepted": 0, "angle_from_the_leaving_atom": 111}, {"atoms": "Ge2–Ge4", "group": "GeH(Ge)(Ge)", "length_ang": 2.438, "bond_order": 0.95, "charge": 0.03, "angle_from_the_leaving_atom": 116}], "highest_filled_eV": -8.68, "lowest_empty_eV": 0.854}, "etchant_with_its_waters": {"molecules": "C₂H₄O₃ + 3 H₂O", "highest_filled_eV": -11.032}}, "mechanism": "oxidation in several steps", "lowest_path_found": [{"point": "the reactants' complex", "molecules": "Ge₁₀H₁₆O₂ + C₂H₄O₃ + 3 H₂O", "free_energy_at_25_C_kJ_per_mol": {"ωB97M-V": 14.8, "PBE0-D3(BJ)": 10.1, "r²SCAN-D4": 13.0, "LC-ωPBE-D3(BJ)": 13.1, "ωB97M-V in C-PCM": 25.3}, "energy_without_thermal_terms_by_ωB97M-V_kJ_per_mol": -47.8, "centre": "Ge2", "centre's_charge": 0.91, "centre's_neighbours": [{"atoms": "Ge2–Ge11", "group": "GeH(Ge)(Ge), which leaves", "length_ang": 2.439, "bond_order": 0.94, "charge": 0.03}, {"atoms": "Ge2–O1", "group": "OH", "length_ang": 1.841, "bond_order": 0.73, "charge": -0.83, "hydrogen_bonds_accepted": 1, "angle_from_the_leaving_atom": 105}, {"atoms": "Ge2–O3", "group": "OH", "length_ang": 1.847, "bond_order": 0.7, "charge": -0.79, "hydrogen_bonds_accepted": 2, "angle_from_the_leaving_atom": 112}, {"atoms": "Ge2–Ge4", "group": "GeH(Ge)(Ge)", "length_ang": 2.44, "bond_order": 0.94, "charge": 0.03, "angle_from_the_leaving_atom": 117}]}, {"point": "saddle 1", "what": "Between the two ends of its descents, Ge2–O13 forms, H43 moves from O20 to O19 and H46 moves from O13 to O20.", "unstable_mode_per_cm": "753i", "that_mode_mostly_changes": ["O20–H43", "O19–H43"], "free_energy_at_25_C_kJ_per_mol": {"ωB97M-V": 73.5, "PBE0-D3(BJ)": 71.5, "r²SCAN-D4": 59.0, "LC-ωPBE-D3(BJ)": 73.0, "ωB97M-V in C-PCM": 79.9}, "energy_without_thermal_terms_by_ωB97M-V_kJ_per_mol": 6.4, "centre": "Ge2", "centre's_charge": 0.92, "centre's_neighbours": [{"atoms": "Ge2–Ge11", "group": "GeH(Ge)(Ge), which leaves", "length_ang": 2.461, "bond_order": 0.91, "charge": 0.02}, {"atoms": "Ge2–O1", "group": "OH", "length_ang": 1.893, "bond_order": 0.63, "charge": -0.87, "hydrogen_bonds_accepted": 1, "angle_from_the_leaving_atom": 95}, {"atoms": "Ge2–O3", "group": "OH", "length_ang": 1.863, "bond_order": 0.68, "charge": -0.82, "hydrogen_bonds_accepted": 1, "angle_from_the_leaving_atom": 128}, {"atoms": "Ge2–Ge4", "group": "GeH(Ge)(Ge)", "length_ang": 2.444, "bond_order": 0.93, "charge": 0.03, "angle_from_the_leaving_atom": 115}, {"atoms": "Ge2–O13", "group": "O(O)", "length_ang": 2.436, "bond_order": 0.2, "charge": -0.51, "hydrogen_bonds_accepted": 1, "angle_from_the_leaving_atom": 79}], "other_changing_bonds": [{"atoms": "O13–H46", "length_ang": 1.466, "bond_order": 0.23}, {"atoms": "O19–H43", "length_ang": 1.213, "bond_order": 0.42}, {"atoms": "O20–H43", "length_ang": 1.212, "bond_order": 0.42}, {"atoms": "O20–H46", "length_ang": 1.056, "bond_order": 0.61}]}, {"point": "intermediate 1", "what": "an adduct", "molecules": "Ge₁₀C₂H₁₉O₅⁻ + H₃O⁺ + 2 H₂O", "free_energy_at_25_C_kJ_per_mol": {"ωB97M-V": 67.4, "PBE0-D3(BJ)": 68.1, "r²SCAN-D4": 54.2, "LC-ωPBE-D3(BJ)": 71.1, "ωB97M-V in C-PCM": 72.8}, "energy_without_thermal_terms_by_ωB97M-V_kJ_per_mol": -6.8, "centre": "Ge2", "centre's_charge": 0.92, "centre's_neighbours": [{"atoms": "Ge2–Ge11", "group": "GeH(Ge)(Ge), which leaves", "length_ang": 2.463, "bond_order": 0.9, "charge": 0.01}, {"atoms": "Ge2–O1", "group": "OH", "length_ang": 1.929, "bond_order": 0.57, "charge": -0.87, "hydrogen_bonds_accepted": 1, "angle_from_the_leaving_atom": 92}, {"atoms": "Ge2–O3", "group": "OH", "length_ang": 1.89, "bond_order": 0.64, "charge": -0.8, "hydrogen_bonds_accepted": 1, "angle_from_the_leaving_atom": 129}, {"atoms": "Ge2–Ge4", "group": "GeH(Ge)(Ge)", "length_ang": 2.442, "bond_order": 0.93, "charge": 0.03, "angle_from_the_leaving_atom": 116}, {"atoms": "Ge2–O13", "group": "O(O)", "length_ang": 2.183, "bond_order": 0.33, "charge": -0.52, "hydrogen_bonds_accepted": 1, "angle_from_the_leaving_atom": 82}]}, {"point": "saddle 2", "what": "Between the two ends of its descents, H43 moves from O19 to O3.", "unstable_mode_per_cm": "604i", "that_mode_mostly_changes": ["O3–H43", "O19–H43"], "free_energy_at_25_C_kJ_per_mol": {"ωB97M-V": 68.5, "PBE0-D3(BJ)": 68.8, "r²SCAN-D4": 55.6, "LC-ωPBE-D3(BJ)": 70.9, "ωB97M-V in C-PCM": 72.2}, "energy_without_thermal_terms_by_ωB97M-V_kJ_per_mol": -0.2, "centre": "Ge2", "centre's_charge": 0.91, "centre's_neighbours": [{"atoms": "Ge2–Ge11", "group": "GeH(Ge)(Ge), which leaves", "length_ang": 2.44, "bond_order": 0.93, "charge": 0.04}, {"atoms": "Ge2–O1", "group": "OH", "length_ang": 1.923, "bond_order": 0.58, "charge": -0.87, "hydrogen_bonds_accepted": 1, "angle_from_the_leaving_atom": 103}, {"atoms": "Ge2–O3", "group": "OH", "length_ang": 1.933, "bond_order": 0.57, "charge": -0.73, "hydrogen_bonds_accepted": 1, "angle_from_the_leaving_atom": 112}, {"atoms": "Ge2–Ge4", "group": "GeH(Ge)(Ge)", "length_ang": 2.458, "bond_order": 0.91, "charge": 0.02, "angle_from_the_leaving_atom": 118}, {"atoms": "Ge2–O13", "group": "O(O)", "length_ang": 2.155, "bond_order": 0.35, "charge": -0.51, "hydrogen_bonds_accepted": 1, "angle_from_the_leaving_atom": 95}], "other_changing_bonds": [{"atoms": "O3–H43", "length_ang": 1.221, "bond_order": 0.41}, {"atoms": "O19–H43", "length_ang": 1.199, "bond_order": 0.43}]}, {"point": "intermediate 2", "what": "an adduct", "molecules": "Ge₁₀C₂H₂₀O₅ + 3 H₂O", "free_energy_at_25_C_kJ_per_mol": {"ωB97M-V": 26.6, "PBE0-D3(BJ)": 35.1, "r²SCAN-D4": 26.8, "LC-ωPBE-D3(BJ)": 35.5, "ωB97M-V in C-PCM": 28.3}, "energy_without_thermal_terms_by_ωB97M-V_kJ_per_mol": -43.2, "centre": "Ge2", "centre's_charge": 0.88, "centre's_neighbours": [{"atoms": "Ge2–Ge11", "group": "GeH(Ge)(Ge), which leaves", "length_ang": 2.46, "bond_order": 0.92, "charge": 0.03}, {"atoms": "Ge2–O1", "group": "OH₂", "length_ang": 2.446, "bond_order": 0.19, "charge": -0.74, "hydrogen_bonds_accepted": 0, "angle_from_the_leaving_atom": 86}, {"atoms": "Ge2–O3", "group": "OH", "length_ang": 1.839, "bond_order": 0.73, "charge": -0.83, "hydrogen_bonds_accepted": 1, "angle_from_the_leaving_atom": 123}, {"atoms": "Ge2–Ge4", "group": "GeH(Ge)(Ge)", "length_ang": 2.448, "bond_order": 0.93, "charge": 0.04, "angle_from_the_leaving_atom": 117}, {"atoms": "Ge2–O13", "group": "O(O)", "length_ang": 1.976, "bond_order": 0.52, "charge": -0.48, "hydrogen_bonds_accepted": 1, "angle_from_the_leaving_atom": 91}]}, {"point": "saddle 3", "what": "Between the two ends of its descents, Ge2–O14 forms, Ge11–O13 forms, Ge2–Ge11 breaks and O13–O14 breaks.", "unstable_mode_per_cm": "460i", "that_mode_mostly_changes": ["O13–O14", "Ge11–O13"], "free_energy_at_25_C_kJ_per_mol": {"ωB97M-V": 98.2, "PBE0-D3(BJ)": 82.2, "r²SCAN-D4": 44.7, "LC-ωPBE-D3(BJ)": 125.1, "ωB97M-V in C-PCM": 114.0}, "energy_without_thermal_terms_by_ωB97M-V_kJ_per_mol": 29.1, "centre": "Ge2", "centre's_charge": 0.97, "centre's_neighbours": [{"atoms": "Ge2–Ge11", "group": "GeH(Ge)(Ge), which leaves", "length_ang": 2.562, "bond_order": 0.69, "charge": 0.09}, {"atoms": "Ge2–O1", "group": "OH₂", "length_ang": 2.217, "bond_order": 0.29, "charge": -0.7, "hydrogen_bonds_accepted": 0, "angle_from_the_leaving_atom": 93}, {"atoms": "Ge2–O3", "group": "OH", "length_ang": 1.821, "bond_order": 0.75, "charge": -0.85, "hydrogen_bonds_accepted": 1, "angle_from_the_leaving_atom": 127}, {"atoms": "Ge2–Ge4", "group": "GeH(Ge)(Ge)", "length_ang": 2.445, "bond_order": 0.91, "charge": 0.04, "angle_from_the_leaving_atom": 115}, {"atoms": "Ge2–O13", "group": "O(O)", "length_ang": 1.9, "bond_order": 0.62, "charge": -0.51, "hydrogen_bonds_accepted": 1, "angle_from_the_leaving_atom": 68}, {"atoms": "Ge2–O14", "group": "O(C)(O)", "length_ang": 3.246, "bond_order": 0.06, "charge": -0.37, "hydrogen_bonds_accepted": 0, "angle_from_the_leaving_atom": 93}], "other_changing_bonds": [{"atoms": "Ge11–O13", "length_ang": 2.556, "bond_order": 0.18}, {"atoms": "O13–O14", "length_ang": 1.737, "bond_order": 0.63}]}, {"point": "the products' complex", "molecules": "Ge₁₀H₁₆O₃ + C₂H₄O₂ + 3 H₂O", "free_energy_at_25_C_kJ_per_mol": {"ωB97M-V": -360.7, "PBE0-D3(BJ)": -345.3, "r²SCAN-D4": -350.8, "LC-ωPBE-D3(BJ)": -360.2, "ωB97M-V in C-PCM": -333.6}, "energy_without_thermal_terms_by_ωB97M-V_kJ_per_mol": -432.3, "centre": "Ge2", "centre's_charge": 1.32, "centre's_neighbours": [{"atoms": "Ge2–Ge11", "group": "GeH(Ge)(Ge)(O), which leaves", "length_ang": 3.34, "bond_order": 0, "charge": 0.55}, {"atoms": "Ge2–O1", "group": "OH", "length_ang": 1.798, "bond_order": 0.78, "charge": -0.85, "hydrogen_bonds_accepted": 1}, {"atoms": "Ge2–O3", "group": "OH", "length_ang": 1.823, "bond_order": 0.72, "charge": -0.83, "hydrogen_bonds_accepted": 1}, {"atoms": "Ge2–Ge4", "group": "GeH(Ge)(Ge)", "length_ang": 2.433, "bond_order": 0.91, "charge": 0.03}, {"atoms": "Ge2–O13", "group": "O(Ge)", "length_ang": 1.807, "bond_order": 0.71, "charge": -0.89, "hydrogen_bonds_accepted": 1}]}], "barrier": {"at_25_C_kJ_per_mol": {"ωB97M-V": 98.2, "PBE0-D3(BJ)": 82.2, "r²SCAN-D4": 59.0, "LC-ωPBE-D3(BJ)": 125.1, "ωB97M-V in C-PCM": 114.0}, "range_over_the_methods_kJ_per_mol": 66.1, "that_range_as_percent_of_ωB97M-V's_barrier": 67, "by_ωB97M-V_it_runs": "from the separate reactants to saddle 3", "its_parts_by_ωB97M-V_kJ_per_mol": {"energy_in_a_vacuum": 28.7, "the_continuum": 0.4, "zero_point_energy": 8.5, "thermal_enthalpy": -1.4, "minus_T_times_entropy": 62.1}, "the_same_rise_by_the_structures'_B3LYP-D4_kJ_per_mol": 63.5}, "rates": [{"celsius": 25, "barrier_by_ωB97M-V_kJ_per_mol": 98.2, "log10_of_the_rate_per_second_with_1_mol_per_L_of_etchant": {"ωB97M-V": -4.4, "PBE0-D3(BJ)": -1.6, "r²SCAN-D4": 2.4, "LC-ωPBE-D3(BJ)": -9.1, "ωB97M-V in C-PCM": -7.2}, "log10_of_the_dilute_rate_constant_from_the_separate_reactants_by_ωB97M-V_L_per_mol_s": -4.4}, {"celsius": 80, "barrier_by_ωB97M-V_kJ_per_mol": 109.9, "log10_of_the_rate_per_second_with_1_mol_per_L_of_etchant": {"ωB97M-V": -3.4, "PBE0-D3(BJ)": -1.0, "r²SCAN-D4": 2.2, "LC-ωPBE-D3(BJ)": -7.4, "ωB97M-V in C-PCM": -5.7}}], "net_reaction": {"about": "That bond's reaction with the neutral reagent, between separate molecules in the continuum with no explicit water, each at 1 mol/L but for water, which is pure. The path's own products may differ from these, as by taking up water. Against eight measured equilibria, ωB97M-V's net reactions are 28 kJ/mol (109%) too favourable for the four in which HF replaces a borate's OH, and 6 (47%) off on average for the rest.", "smiles": "CC(=O)OO + [OH][Ge]1([OH])[GeH]2[GeH2][GeH]3[GeH2][GeH]([GeH2]2)[GeH2][GeH]1[GeH2]3 >> CC(=O)O + [OH][Ge]1([OH])[O][GeH]2[GeH2][GeH]3[GeH2][GeH]([GeH2]2)[GeH2][GeH]1[GeH2]3", "free_energy_at_25_C_kJ_per_mol": {"ωB97M-V": -364.3, "PBE0-D3(BJ)": -346.5, "r²SCAN-D4": -352.4, "LC-ωPBE-D3(BJ)": -362.4, "ωB97M-V in C-PCM": -352.0}, "energy_without_thermal_terms_by_ωB97M-V_kJ_per_mol": -372.1}, "other_saddles_or_held_points": {"about": "These are the structures' own B3LYP-D4 energies, with no thermal terms, above the reactants' complex. None is on the paths above.", "list": [{"between": ["the reactants' complex", "the products' complex"], "is_a_saddle": true, "energy_kJ_per_mol": 91.8, "changing_bonds_ang": ["Ge–Ge 2.58", "Ge–O 2.23", "Ge–O 2.68", "O–O 1.71"]}]}, "starts_in_the_search": 7699, "doubts": ["Some of these results are doubtful; see the notes after them."], "series": ["M(OH)₂–M′ in a ten-atom cage, as on a (100) face, in which what changes is the elements", "Ge(OH)₂–Ge on an edge of a ten-atom cage cut from germanium and capped with H, as on a (100) face with each etchant"], "structures_ang": {"the separate cluster": ["O 0.744 -0.581 3.675", "Ge 0.853 0.469 2.171", "O 1.845 1.927 2.690", "Ge 2.193 -0.751 0.541", "Ge 2.429 0.721 -1.391", "Ge 0.223 1.347 -2.233", "Ge -1.005 -0.670 -2.850", "Ge -1.283 -2.104 -0.893", "Ge 0.916 -2.745 -0.048", "Ge -2.550 -0.899 0.813", "Ge -1.373 1.151 1.421", "Ge -1.037 2.571 -0.536", "H 0.051 -0.264 4.275", "H 1.291 2.597 3.122", "H 3.566 -1.108 1.164", "H 3.226 -0.008 -2.500", "H 3.242 1.978 -0.998", "H 0.399 2.252 -3.482", "H -0.246 -1.434 -3.964", "H -2.391 -0.291 -3.429", "H -2.064 -3.385 -1.290", "H 0.780 -3.665 1.190", "H 1.682 -3.548 -1.129", "H -2.745 -1.781 2.070", "H -3.961 -0.553 0.277", "H -2.090 1.910 2.567", "H -0.287 3.861 -0.125", "H -2.409 3.004 -1.109"], "the reactants' complex": ["O 0.199 -1.425 -1.501", "Ge 0.034 -0.298 -0.054", "O 0.935 -1.184 1.293", "Ge -2.306 -0.114 0.611", "Ge -3.430 0.701 -1.400", "Ge -2.414 2.805 -2.117", "Ge -2.598 4.437 -0.310", "Ge -1.422 3.628 1.672", "Ge -2.460 1.540 2.398", "Ge 0.938 3.340 1.117", "Ge 1.172 1.753 -0.722", "Ge -0.054 2.525 -2.688", "O -0.018 -3.507 1.916", "O 0.924 -4.313 1.203", "C 0.577 -4.541 -0.085", "C 1.620 -5.368 -0.771", "O -0.431 -4.094 -0.594", "O 2.806 -1.871 -2.093", "O 1.183 0.220 3.663", "O 3.483 -1.620 0.537", "H -0.185 -2.302 -1.309", "H 1.894 -1.329 1.054", "H -2.821 -1.508 1.044", "H -3.338 -0.363 -2.520", "H -4.933 0.924 -1.104", "H -3.173 3.327 -3.367", "H -2.004 5.795 -0.760", "H -4.089 4.689 0.028", "H -1.542 4.674 2.813", "H -3.955 1.798 2.710", "H -1.810 1.002 3.692", "H 1.542 4.701 0.694", "H 1.750 2.860 2.346", "H 2.653 1.433 -1.040", "H 0.120 1.509 -3.842", "H 0.530 3.874 -3.174", "H 0.329 -2.569 1.713", "H 2.216 -4.688 -1.402", "H 2.285 -5.870 -0.057", "H 1.123 -6.099 -1.423", "H 1.839 -1.698 -1.947", "H 3.112 -1.137 -2.647", "H 1.286 1.145 3.393", "H 1.071 -0.267 2.814", "H 3.340 -1.687 -0.443", "H 4.024 -0.826 0.659"], "saddle 1": ["O 2.230 -1.411 1.721", "Ge 1.090 -0.064 1.037", "O 2.304 1.258 1.538", "Ge -0.897 -0.066 2.459", "Ge -2.787 0.889 1.251", "Ge -3.072 -0.260 -0.885", "Ge -3.548 -2.607 -0.384", "Ge -1.652 -3.608 0.790", "Ge -1.337 -2.428 2.906", "Ge 0.331 -3.472 -0.634", "Ge 0.818 -1.134 -1.162", "Ge -1.118 -0.241 -2.349", "O 0.258 1.810 -0.279", "O 0.267 3.006 0.531", "C -0.455 4.031 0.052", "C -1.142 3.863 -1.265", "O -0.484 5.042 0.739", "O 4.304 -1.406 -0.069", "O 3.997 1.244 -0.438", "O 2.218 2.091 -1.838", "H 3.587 -1.477 0.616", "H 1.875 2.130 1.489", "H -0.604 0.706 3.771", "H -4.073 0.656 2.087", "H -2.643 2.417 1.089", "H -4.283 0.359 -1.636", "H -3.829 -3.385 -1.694", "H -4.825 -2.724 0.486", "H -1.960 -5.103 1.085", "H -2.611 -2.579 3.774", "H -0.169 -3.048 3.712", "H 0.059 -4.252 -1.946", "H 1.544 -4.151 0.046", "H 2.096 -1.025 -2.027", "H -1.427 -1.199 -3.532", "H -0.845 1.144 -2.974", "H 2.515 -1.217 2.628", "H -1.818 2.997 -1.229", "H -0.399 3.660 -2.050", "H -1.700 4.778 -1.497", "H 4.156 0.258 -0.491", "H 3.996 -1.961 -0.802", "H 3.144 1.615 -1.217", "H 3.471 1.325 0.421", "H 2.042 1.543 -2.620", "H 1.373 1.996 -1.211"], "intermediate 1": ["O 2.193 -1.416 1.360", "Ge 0.988 -0.041 0.746", "O 2.264 1.227 1.323", "Ge -0.922 -0.249 2.254", "Ge -2.908 0.595 1.116", "Ge -3.189 -0.544 -1.027", "Ge -3.468 -2.930 -0.570", "Ge -1.461 -3.806 0.516", "Ge -1.170 -2.648 2.648", "Ge 0.439 -3.488 -0.989", "Ge 0.737 -1.108 -1.460", "Ge -1.293 -0.303 -2.550", "O 0.159 1.661 -0.341", "O 0.049 2.812 0.523", "C -0.684 3.807 0.009", "C -0.804 4.946 0.981", "O -1.190 3.771 -1.098", "O 4.235 -1.305 -0.373", "O 3.965 1.254 -0.517", "O 2.147 2.203 -2.082", "H 3.499 -1.429 0.297", "H 1.859 2.111 1.344", "H -0.655 0.509 3.580", "H -4.155 0.293 1.987", "H -2.854 2.130 0.949", "H -4.472 -0.003 -1.718", "H -3.735 -3.698 -1.890", "H -4.704 -3.161 0.336", "H -1.645 -5.324 0.788", "H -2.405 -2.918 3.545", "H 0.062 -3.199 3.408", "H 0.154 -4.252 -2.308", "H 1.727 -4.103 -0.390", "H 1.977 -0.890 -2.363", "H -1.579 -1.183 -3.797", "H -1.142 1.147 -3.062", "H 2.497 -1.244 2.264", "H -0.542 5.882 0.466", "H -0.165 4.807 1.862", "H -1.856 5.014 1.299", "H 4.124 0.244 -0.605", "H 3.936 -1.781 -1.164", "H 3.340 1.569 -1.264", "H 3.331 1.307 0.321", "H 1.945 1.696 -2.883", "H 1.371 2.042 -1.472"], "saddle 2": ["O 2.487 0.056 1.664", "Ge 0.653 -0.211 1.150", "O 0.238 -0.122 3.036", "Ge 0.718 1.612 -0.498", "Ge 2.809 1.270 -1.717", "Ge 2.859 -0.991 -2.648", "Ge 0.955 -1.267 -4.156", "Ge -1.135 -0.957 -2.924", "Ge -1.123 1.335 -2.074", "Ge -1.238 -2.720 -1.235", "Ge 0.637 -2.500 0.308", "Ge 2.738 -2.718 -0.921", "O -1.475 0.069 0.962", "O -2.187 -0.822 1.858", "C -3.503 -0.937 1.619", "C -4.093 -0.146 0.498", "O -4.122 -1.687 2.360", "O 2.622 2.589 2.555", "O 0.233 2.217 3.642", "O -1.843 2.544 2.018", "H 2.601 3.148 1.763", "H -0.663 -0.459 3.191", "H 0.689 3.002 0.182", "H 4.032 1.519 -0.801", "H 2.907 2.289 -2.882", "H 4.178 -1.176 -3.448", "H 0.995 -2.677 -4.799", "H 1.049 -0.245 -5.318", "H -2.332 -1.129 -3.899", "H -0.884 2.272 -3.289", "H -2.479 1.750 -1.463", "H -2.588 -2.738 -0.486", "H -1.125 -4.080 -1.971", "H 0.556 -3.512 1.478", "H 2.820 -4.112 -1.592", "H 3.941 -2.614 0.047", "H 2.760 -0.566 2.356", "H -3.582 -0.389 -0.443", "H -3.939 0.928 0.679", "H -5.164 -0.370 0.424", "H 1.103 2.517 3.235", "H 2.651 1.653 2.206", "H 0.237 1.040 3.411", "H -0.508 2.523 3.038", "H -1.728 3.166 1.283", "H -1.758 1.643 1.601"], "intermediate 2": ["O 2.502 0.340 1.364", "Ge 0.123 0.437 0.803", "O 0.120 1.019 2.547", "Ge 0.593 2.102 -0.928", "Ge 2.839 1.669 -1.784", "Ge 3.015 -0.654 -2.521", "Ge 1.382 -1.038 -4.296", "Ge -0.869 -0.655 -3.426", "Ge -1.000 1.685 -2.735", "Ge -1.291 -2.242 -1.615", "Ge 0.346 -1.931 0.175", "Ge 2.572 -2.289 -0.761", "O -1.846 0.294 0.724", "O -2.579 1.514 0.505", "C -2.933 2.167 1.624", "C -3.828 3.325 1.303", "O -2.567 1.842 2.739", "O -0.031 -1.253 4.069", "O 2.508 -1.752 3.120", "O -2.484 -1.660 2.643", "H 2.743 1.152 1.834", "H -0.793 1.309 2.755", "H 0.451 3.523 -0.332", "H 3.920 2.023 -0.738", "H 3.079 2.590 -3.008", "H 4.446 -0.893 -3.075", "H 1.514 -2.487 -4.830", "H 1.653 -0.092 -5.493", "H -1.909 -0.899 -4.554", "H -0.608 2.572 -3.944", "H -2.437 2.085 -2.333", "H -2.736 -2.117 -1.080", "H -1.145 -3.677 -2.183", "H 0.065 -2.864 1.374", "H 2.593 -3.701 -1.401", "H 3.663 -2.280 0.333", "H 2.569 -0.386 2.038", "H -4.842 3.075 1.657", "H -3.861 3.534 0.227", "H -3.479 4.207 1.858", "H -0.849 -1.585 3.639", "H 0.085 -0.376 3.628", "H 2.553 -2.519 2.529", "H 1.576 -1.736 3.452", "H -2.367 -0.921 2.006", "H -2.457 -2.456 2.090"], "saddle 3": ["O 2.451 0.314 1.680", "Ge 0.408 0.633 0.879", "O 0.166 1.248 2.576", "Ge 1.024 2.229 -0.868", "Ge 3.205 1.569 -1.741", "Ge 3.077 -0.725 -2.568", "Ge 1.412 -0.837 -4.349", "Ge -0.785 -0.270 -3.443", "Ge -0.686 2.022 -2.600", "Ge -1.349 -1.967 -1.777", "Ge 0.213 -1.795 0.084", "Ge 2.464 -2.279 -0.787", "O -1.398 0.128 0.575", "O -2.758 1.202 0.447", "C -3.084 1.858 1.520", "C -4.372 2.640 1.362", "O -2.451 1.869 2.580", "O -0.142 -1.001 4.151", "O 2.261 -1.846 3.205", "O -2.476 -1.465 2.620", "H 2.456 -0.515 2.252", "H -0.795 1.484 2.643", "H 1.052 3.637 -0.224", "H 4.271 1.692 -0.625", "H 3.613 2.529 -2.882", "H 4.470 -1.141 -3.112", "H 1.388 -2.260 -4.962", "H 1.799 0.140 -5.487", "H -1.838 -0.322 -4.583", "H -0.285 2.951 -3.774", "H -2.056 2.510 -2.083", "H -2.807 -1.841 -1.282", "H -1.211 -3.355 -2.455", "H -0.136 -2.712 1.277", "H 2.399 -3.721 -1.351", "H 3.509 -2.275 0.353", "H 3.135 0.177 1.005", "H -5.121 2.193 2.034", "H -4.748 2.622 0.332", "H -4.195 3.676 1.685", "H -0.955 -1.320 3.698", "H 0.023 -0.138 3.701", "H 2.161 -2.597 2.599", "H 1.351 -1.680 3.566", "H -2.131 -0.905 1.885", "H -2.525 -2.355 2.241"], "the products' complex": ["O 0.720 2.220 -2.124", "Ge 0.946 1.551 -0.471", "O 0.757 3.033 0.574", "Ge 2.916 0.179 -0.075", "Ge 2.242 -2.129 -0.516", "Ge 0.791 -3.097 1.195", "Ge 1.662 -2.593 3.419", "Ge 1.799 -0.177 3.729", "Ge 3.531 0.665 2.235", "Ge -0.370 0.877 3.346", "Ge -1.488 0.113 1.307", "Ge -1.523 -2.319 1.137", "O -0.578 0.613 -0.221", "O -1.187 -0.886 -2.222", "C -2.354 -0.613 -2.776", "C -2.759 -1.593 -3.837", "O -3.035 0.355 -2.443", "O -1.885 3.809 0.444", "O 1.026 0.150 -3.953", "O -1.903 2.941 -2.212", "H -0.225 2.522 -2.235", "H 1.145 2.916 1.456", "H 3.974 0.671 -1.090", "H 3.544 -2.965 -0.575", "H 1.591 -2.201 -1.915", "H 0.805 -4.633 0.973", "H 0.740 -3.222 4.492", "H 3.068 -3.213 3.607", "H 2.220 0.142 5.189", "H 3.731 2.192 2.381", "H 4.880 -0.021 2.547", "H -1.324 0.476 4.499", "H -0.253 2.418 3.366", "H -2.865 0.801 1.122", "H -2.276 -2.783 -0.129", "H -2.269 -2.895 2.365", "H -0.967 -0.247 -1.455", "H -3.704 -1.293 -4.304", "H -2.864 -2.591 -3.383", "H -1.964 -1.661 -4.596", "H -2.400 3.171 0.962", "H -0.944 3.552 0.599", "H 0.959 0.929 -3.354", "H 0.389 -0.472 -3.565", "H -2.316 2.052 -2.212", "H -1.981 3.257 -1.280"]}, "notes_on_the_results": {"doubts": ["The structures' own method gives a barrier 35 kJ/mol lower, so ωB97M-V's own saddle may lie elsewhere."]}, "run_times": ["search by a learned potential (OrbMol-v2) plus a model of solvation (46 atoms): 1,473 s on 32 vCPUs (AMD EPYC).", "convergence of saddles, with the descents to their ends, by B3LYP-D4 in C-PCM water, in PySCF, 4 runs (46 atoms): 5,829 to 16,621 s each on 32 vCPUs (AMD EPYC).", "relaxation of the lowest candidates by B3LYP-D4 in C-PCM water, in PySCF, 7 runs (28 to 46 atoms): 597 to 5,872 s each on 32 vCPUs (AMD EPYC, Intel Xeon).", "vibrations by B3LYP-D4 in C-PCM water, in PySCF, 39 runs (28 to 46 atoms): 1,935 to 11,151 s each on 32 vCPUs (AMD EPYC, Intel Xeon).", "def2-TZVPD single points in PySCF, in four functionals in SMD water, and in ωB97M-V also in C-PCM and a vacuum, 8 runs (46 atoms): 1,749 to 3,100 s each on 32 vCPUs (AMD EPYC, Intel Xeon).", "search by a learned potential (OrbMol-v2) plus a model of solvation, 3 runs (18 to 29 atoms): 503 to 634 s each on 16 vCPUs (AMD EPYC).", "relaxation of the lowest candidates by B3LYP-D4 in C-PCM water, in PySCF, 3 runs (8 to 18 atoms): 30 to 246 s each on 4 vCPUs (AMD EPYC).", "vibrations by B3LYP-D4 in C-PCM water, in PySCF (18 atoms): 214 s on 16 vCPUs (AMD EPYC).", "search by a learned potential (OrbMol-v2) plus a model of solvation, 2 runs (8 to 9 atoms): 22 to 279 s each on 4 vCPUs (AMD EPYC).", "vibrations by B3LYP-D4 in C-PCM water, in PySCF, 2 runs (8 to 9 atoms): 50 to 58 s each on 4 vCPUs (AMD EPYC).", "def2-TZVPD single points in PySCF, in four functionals in SMD water, and in ωB97M-V also in C-PCM and a vacuum, 2 runs (28 to 29 atoms): 839 to 1,206 s each on 16 vCPUs (AMD EPYC, Intel Xeon).", "def2-TZVPD single points in PySCF, in four functionals in SMD water, and in ωB97M-V also in C-PCM and a vacuum, 3 runs (8 to 18 atoms): 44 to 325 s each on 4 vCPUs (AMD EPYC)."]}